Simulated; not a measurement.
{"formula": "MgHf3Pt2", "space_group": "Pmc2_1", "property": "Bader charges", "method": {"name": "r²SCAN, with Bader's analysis of the density", "program": "our DFT code", "known_error": "In our tests on over 100 crystals, our DFT code's and VASP's mean charges of an element differed by 0.01 e in the median, and by about 0.3 e at most, in perchlorates, where our DFT code's match a calculation with all the electrons."}, "notes": ["A Bader charge is not an oxidation state: in a salt it's usually smaller, and in an alloy it also counts how the atoms share the space.", "Our own script averages the atoms' charges, and gives any maximum of the density on a bond between two like atoms of a non-metal or metalloid to those atoms.", "Electrons between the atoms, as in an electride, count as an atom's unless the density has a maximum there.", "The values leave out spin–orbit coupling."], "values": {"mean_charges_e": {"Mg": 1.54, "Hf": 1.51, "Pt": -3.04}, "mean_basin_volumes_Å3": {"Mg": 6.5, "Hf": 15.4, "Pt": 33.5}}, "structure": {"cell": {"a": 4.511, "b": 8.08, "c": 6.575}, "sites": [["Mg", "2a", 0, 0.0698, 0], ["Hf", "2a", 0, 0.3202, 0.3714], ["Hf", "2b", 0.5, 0.1664, 0.6819], ["Hf", "2b", 0.5, 0.4305, 0.0391], ["Pt", "2a", 0, 0.356, 0.7699], ["Pt", "2b", 0.5, 0.1583, 0.2799]], "relaxed_in": "r²SCAN", "starting_structure": "a calculated one from the Alexandria database"}, "ground_state": {"method": "r²SCAN", "program": "our DFT code", "energy_above_hull_meV_per_atom": 28, "magnetic_order": "none"}, "run_times": {"this_property": ["Our DFT code, r²SCAN single point with Bader charges (12 atoms, 360 k-points): 2.5 min on 4 vCPUs (Intel Xeon)."]}}